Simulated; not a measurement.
{"formula": "BaGaAlTe4", "space_group": "P4/nbm", "property": "phonon spectrum", "method": {"name": "harmonic phonons by finite displacements in r²SCAN+rVV10", "program": "The DFT code for the forces and phonopy 4.13 for the interpolation, with our own scripts for the force constants and sums", "known_error": "In our tests of r²SCAN on insulators without moments, the highest optical frequency at Γ, without any longitudinal shift, was typically 1.3% from the measured one (91 crystals) and the entropy at 298 K 1.2% (62), with nine in ten within about 6 and 4%, but one soft polar mode was 30% too low."}, "notes": ["The force constants are from frozen waves at 6 distinct wavevectors, on a superlattice that is at least 13 Å across.", "The LO–TO splitting is from Born charges and ε∞ found by perturbation theory with r²SCAN.", "The optical frequencies at Γ are without the shift of the longitudinal modes.", "The sums over the modes are given whether or not the crystal survives to each temperature, and leave out anharmonicity and thermal expansion.", "An instability between the calculated wavevectors could be missed, as could a weak one to a uniform strain.", "The Debye temperature is that of a Debye spectrum with the same mean frequency, and can lie far from the usual one, which rests on the sound waves.", "The dispersion's lines are in the reciprocal axes of the conventional cell, and run from Γ up to the wave that doubles the primitive cell. A point with * is interpolated, which is least sure for the lowest branches, and can make a real mode imaginary. At ζ = 0 the longitudinal modes have their shift for that direction.", "The values leave out spin–orbit coupling.", "The remaining notes are on the crystal's structure and ground state.", "The gap in r²SCAN+rVV10 is typically 20 to 30% too narrow, by our tests.", "With spin–orbit coupling a gap in r²SCAN+rVV10 is usually too narrow, so it needn't be nearer the real one than the gap without."], "values": {"has_imaginary_modes": false, "highest_frequency_cm-1": 354, "optical_frequencies_at_gamma_cm-1": [30, 48, 48, 55, 63, 64, 64, 66, 69, 69, 76, 76, 82, 85, 85, 85, 88, 96, 96, 106, 106, 111, 112, 120, 125, 146, 147, 180, 180, 186, 186, 200, 201, 291, 291, 304, 304, 326, 333], "highest_longitudinal_frequency_at_gamma_cm-1": 354, "frequencies_at_zone_boundary_cm-1": {"X": [29, 29, 33, 33, 46, 46, 52, 52, 62, 62, 65, 65, 74, 74, 76, 76, 87, 87, 91, 91, 97, 97, 106, 106, 112, 112, 124, 124, 147, 147, 183, 183, 185, 185, 200, 200, 297, 297, 304, 304, 329, 329], "A": [31, 31, 42, 42, 51, 51, 55, 55, 63, 63, 67, 67, 71, 71, 77, 77, 79, 79, 96, 96, 97, 97, 102, 102, 103, 103, 130, 130, 145, 145, 182, 182, 186, 186, 216, 216, 296, 296, 302, 302, 334, 334], "Z": [32, 32, 41, 52, 52, 56, 56, 62, 62, 63, 64, 70, 70, 74, 75, 75, 78, 78, 79, 82, 90, 95, 103, 103, 110, 110, 129, 131, 145, 146, 184, 184, 184, 184, 212, 222, 296, 296, 298, 298, 327, 352], "M": [36, 36, 43, 43, 43, 43, 49, 49, 53, 53, 70, 70, 71, 71, 82, 82, 88, 88, 88, 88, 97, 97, 105, 105, 110, 110, 125, 125, 148, 148, 181, 181, 185, 185, 201, 201, 292, 292, 304, 304, 330, 330], "R": [39, 39, 46, 46, 48, 48, 56, 56, 64, 64, 64, 64, 70, 70, 73, 73, 83, 83, 87, 87, 95, 95, 104, 104, 106, 106, 130, 130, 145, 145, 184, 184, 184, 184, 215, 215, 298, 298, 299, 299, 335, 335]}, "dispersion_cm-1": {"(ζ, 0, 0)": {"ζ = 0": [0, 0, 0, 30, 48, 48, 55, 63, 64, 65, 66, 69, 69, 76, 77, 82, 85, 85, 85, 88, 96, 96, 106, 111, 112, 117, 120, 125, 145, 147, 180, 184, 186, 186, 200, 201, 291, 303, 304, 304, 326, 333], "ζ = 1/4*": [16, 17, 27, 33, 43, 49, 51, 60, 64, 64, 65, 67, 71, 75, 75, 82, 85, 87, 87, 89, 95, 100, 103, 111, 112, 113, 122, 125, 146, 147, 181, 184, 185, 186, 200, 201, 293, 302, 303, 304, 327, 332], "ζ = 1/2": [29, 29, 33, 33, 46, 46, 52, 52, 62, 62, 65, 65, 74, 74, 76, 76, 87, 87, 91, 91, 97, 97, 106, 106, 112, 112, 124, 124, 147, 147, 183, 183, 185, 185, 200, 200, 297, 297, 304, 304, 329, 329]}, "(ζ, ζ, 0)": {"ζ = 0": [0, 0, 0, 30, 48, 48, 55, 63, 64, 65, 66, 69, 69, 76, 77, 82, 85, 85, 85, 88, 96, 96, 106, 111, 112, 117, 120, 125, 145, 147, 180, 184, 186, 186, 200, 201, 291, 303, 304, 304, 326, 333], "ζ = 1/4*": [19, 24, 37, 37, 44, 45, 49, 59, 60, 60, 69, 70, 71, 71, 80, 81, 83, 87, 87, 91, 95, 102, 106, 108, 111, 111, 123, 125, 146, 147, 181, 184, 185, 186, 200, 201, 292, 299, 304, 304, 328, 331], "ζ = 1/2": [36, 36, 43, 43, 43, 43, 49, 49, 53, 53, 70, 70, 71, 71, 82, 82, 88, 88, 88, 88, 97, 97, 105, 105, 110, 110, 125, 125, 148, 148, 181, 181, 185, 185, 201, 201, 292, 292, 304, 304, 330, 330]}, "(0, 0, ζ)": {"ζ = 0": [0, 0, 0, 30, 48, 48, 55, 63, 64, 64, 69, 69, 69, 76, 76, 82, 85, 85, 85, 88, 96, 96, 106, 106, 111, 112, 120, 125, 145, 147, 180, 180, 186, 186, 200, 222, 291, 291, 304, 304, 326, 354], "ζ = 1/4*": [21, 21, 35, 42, 50, 50, 57, 63, 63, 65, 65, 67, 68, 68, 71, 80, 83, 87, 87, 89, 95, 97, 97, 106, 109, 109, 127, 128, 146, 146, 182, 182, 185, 185, 206, 222, 293, 293, 301, 301, 327, 353], "ζ = 1/2": [32, 32, 41, 52, 52, 56, 56, 62, 62, 63, 64, 70, 70, 74, 75, 75, 78, 78, 79, 82, 90, 95, 103, 103, 110, 110, 129, 131, 145, 146, 184, 184, 184, 184, 212, 222, 296, 296, 298, 298, 327, 352]}}, "density_of_states": {"bin_width_cm-1": 20, "percent_of_modes": [1, 7, 13, 18, 14, 10, 5, 5, 0, 10, 5, 0, 0, 0, 6, 3, 4, 1]}, "mean_frequency_cm-1": 129, "mean_frequency_by_element_cm-1": {"Ba": 75, "Ga": 160, "Al": 278, "Te": 98}, "debye_temperature_of_the_mean_frequency_K": 248, "widest_gap_cm-1": 69, "branch_groups": [{"branches": 28, "range_cm-1": [0, 131], "kinetic_energy_percent": {"Te": 70, "Ba": 21}}, {"branches": 2, "range_cm-1": [144, 148], "kinetic_energy_percent": {"Te": 98}}, {"branches": 4, "range_cm-1": [180, 186], "kinetic_energy_percent": {"Ga": 66, "Te": 29}}, {"branches": 2, "range_cm-1": [200, 222], "kinetic_energy_percent": {"Ga": 75, "Te": 22}}, {"branches": 4, "range_cm-1": [291, 304], "kinetic_energy_percent": {"Al": 83, "Te": 14}}, {"branches": 2, "range_cm-1": [326, 354], "kinetic_energy_percent": {"Al": 89}}], "zero_point_energy_meV_per_atom": 24.0, "vibrational_free_energy_meV_per_atom": {"50 K": 22, "100 K": 15, "200 K": -13, "298 K": -52, "600 K": -215, "1000 K": -491}, "vibrational_entropy_J_per_K_mol_atoms": {"50 K": 8.3, "100 K": 19.0, "200 K": 33.5, "298 K": 42.8, "600 K": 59.8, "1000 K": 72.5}, "isochoric_heat_capacity_J_per_K_mol_atoms": {"50 K": 12.1, "100 K": 18.6, "200 K": 22.7, "298 K": 23.8, "600 K": 24.7, "1000 K": 24.8}, "isochoric_specific_heat_at_298_K_J_per_g_K": 0.224, "mean_on_site_force_constant_N_per_m": {"Ba": 52, "Ga": 122, "Al": 134, "Te": 95}, "rms_displacement_along_one_axis_at_298_K_Å": {"Ba": 0.132, "Ga": 0.12, "Al": 0.117, "Te": 0.12}, "rms_displacement_along_one_axis_at_0_K_Å": {"Ba": 0.044, "Ga": 0.046, "Al": 0.055, "Te": 0.042}, "rms_displacement_by_axis_at_298_K_Å": {"Ba": {"c": 0.152, "perpendicular to c": 0.121}, "Ga": {"c": 0.103, "perpendicular to c": 0.128}, "Al": {"c": 0.098, "perpendicular to c": 0.126}, "Te": {"c": 0.112, "perpendicular to c": 0.123}}}, "structure": {"origin_choice": 2, "cell": {"a": 8.511, "c": 6.724}, "sites": [["Ba", "2a", 0.25, 0.25, 0], ["Ga", "2c", 0.75, 0.25, 0], ["Al", "2d", 0.75, 0.25, 0.5], ["Te", "8m", 0.0812, 0.9188, 0.2525]], "relaxed_in": "r²SCAN+rVV10", "starting_structure": "a calculated one, made by putting other elements into a structure from the Materials Project or the Crystallography Open Database and relaxing it with the learned potential PET-OMat"}, "ground_state": {"method": "r²SCAN+rVV10", "program": "dft", "energy_above_hull_meV_per_atom": 0, "magnetic_order": "none"}, "notes_on_the_results": {"notes": ["The zone's boundary is listed only where a wave doubles the cell. The softest mode there has 65% of its kinetic energy on Te, 22% on Ba and 11% on Ga."]}, "run_times": {"this_property": ["r²SCAN+rVV10 single point (14 atoms, 64 k-points): 27 s on 4 vCPUs (AMD EPYC).", "r²SCAN+rVV10 single point, 35 runs: from 13 s (14 atoms, 64 k-points) to 44 s (28 atoms, 32 k-points) on 16 vCPUs (AMD EPYC), summing to 18 min.", "r²SCAN DFPT permittivity and Born charges with their ground state (14 atoms, 54 k-points, further k-points of its own for the field's response): 64 s on 16 vCPUs (AMD EPYC).", "phonopy, phonon spectrum and thermal properties from given force constants (14 atoms): 2 s on 4 vCPUs (AMD EPYC).", "phonopy, phonon density of states from given force constants (14 atoms): 2 s on 4 vCPUs (AMD EPYC).", "phonopy, phonon dispersion from given force constants (14 atoms): 2 s on 4 vCPUs (AMD EPYC).", "Together these used 5.2 vCPU-hours."]}}